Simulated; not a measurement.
{"formula": "Nb2Pt2InAl", "space_group": "Pm", "property": "electric field gradients and quadrupole couplings", "method": {"name": "r²SCAN", "program": "dft", "known_error": "In our tests on 74 crystals, 83 quadrupole couplings of various elements lay typically 10% from the measured ones, and within 25% four times in five, though small ones can be far off."}, "notes": ["The gradients are for atoms at rest. Vzz is the tensor's principal value of largest size. A coupling is the size of eQVzz/h, for the isotope's tabulated quadrupole moment Q (Stone, IAEA, INDC(NDS)-0833, 2021). A site's number counts its element's sites in the structure's order.", "Spin–orbit coupling is left out, which can move the gradients at and beside Pt and In. In our tests it moved some heavy elements' by next to nothing, and Bi's in Bi₂Se₃ by over half.", "The remaining notes are on the crystal's structure and ground state.", "In an intermetallic compound, boride, carbide or silicide of a transition metal, the gap in r²SCAN can be too wide as well as too narrow.", "With spin–orbit coupling a gap in r²SCAN is usually too narrow, so it needn't be nearer the real one than the gap without."], "caution": "Some of these results are doubtful; see the notes after them.", "values": {"sites": {"Nb1": {"Vzz_1e21_V_per_m2": 1.08, "asymmetry": 0.7, "isotope": "93Nb", "quadrupole_coupling_size_MHz": 8.39, "highest_NQR_line_MHz": 1.34}, "Nb2": {"Vzz_1e21_V_per_m2": 1.24, "asymmetry": 0.01, "isotope": "93Nb", "quadrupole_coupling_size_MHz": 9.62, "highest_NQR_line_MHz": 1.6}, "Nb3": {"Vzz_1e21_V_per_m2": -0.86, "asymmetry": 0.24, "isotope": "93Nb", "quadrupole_coupling_size_MHz": 6.65, "highest_NQR_line_MHz": 1.1}, "Nb4": {"Vzz_1e21_V_per_m2": 1.4, "asymmetry": 0.62, "isotope": "93Nb", "quadrupole_coupling_size_MHz": 10.8, "highest_NQR_line_MHz": 1.75}, "Nb5": {"Vzz_1e21_V_per_m2": 0.96, "asymmetry": 0.38, "isotope": "93Nb", "quadrupole_coupling_size_MHz": 7.4, "highest_NQR_line_MHz": 1.22}, "Nb6": {"Vzz_1e21_V_per_m2": -0.81, "asymmetry": 0.53, "isotope": "93Nb", "quadrupole_coupling_size_MHz": 6.24, "highest_NQR_line_MHz": 1.02}, "Nb7": {"Vzz_1e21_V_per_m2": 0.72, "asymmetry": 0.1, "isotope": "93Nb", "quadrupole_coupling_size_MHz": 5.54, "highest_NQR_line_MHz": 0.923}, "Nb8": {"Vzz_1e21_V_per_m2": -1.13, "asymmetry": 0.59, "isotope": "93Nb", "quadrupole_coupling_size_MHz": 8.77, "highest_NQR_line_MHz": 1.42}, "Pt1": {"Vzz_1e21_V_per_m2": null}, "Pt2": {"Vzz_1e21_V_per_m2": null}, "Pt3": {"Vzz_1e21_V_per_m2": null}, "Pt4": {"Vzz_1e21_V_per_m2": null}, "Pt5": {"Vzz_1e21_V_per_m2": null}, "Pt6": {"Vzz_1e21_V_per_m2": null}, "Pt7": {"Vzz_1e21_V_per_m2": null}, "Pt8": {"Vzz_1e21_V_per_m2": null}, "In1": {"Vzz_1e21_V_per_m2": 0.4, "asymmetry": 0.79, "isotope": "115In", "quadrupole_coupling_size_MHz": 7.54, "highest_NQR_line_MHz": 1.19}, "In2": {"Vzz_1e21_V_per_m2": 1.53, "asymmetry": 0.66, "isotope": "115In", "quadrupole_coupling_size_MHz": 28.6, "highest_NQR_line_MHz": 4.59}, "In3": {"Vzz_1e21_V_per_m2": 1.06, "asymmetry": 0.29, "isotope": "115In", "quadrupole_coupling_size_MHz": 19.9, "highest_NQR_line_MHz": 3.29}, "In4": {"Vzz_1e21_V_per_m2": 1.28, "asymmetry": 0.58, "isotope": "115In", "quadrupole_coupling_size_MHz": 24.0, "highest_NQR_line_MHz": 3.88}, "Al1": {"Vzz_1e21_V_per_m2": 0.111, "asymmetry": 0.87, "Vzz_axis": "along b", "isotope": "27Al", "quadrupole_coupling_size_MHz": 0.393, "highest_NQR_line_MHz": 0.106}, "Al2": {"Vzz_1e21_V_per_m2": -0.31, "asymmetry": 0.53, "Vzz_axis": "at 41° to its shortest bond (to Pt)", "isotope": "27Al", "quadrupole_coupling_size_MHz": 1.09, "highest_NQR_line_MHz": 0.312}, "Al3": {"Vzz_1e21_V_per_m2": 0.24, "asymmetry": 0.75, "Vzz_axis": "towards a neighbouring Pt", "isotope": "27Al", "quadrupole_coupling_size_MHz": 0.853, "highest_NQR_line_MHz": 0.235}, "Al4": {"Vzz_1e21_V_per_m2": 0.26, "asymmetry": 0.2, "Vzz_axis": "along b", "isotope": "27Al", "quadrupole_coupling_size_MHz": 0.93, "highest_NQR_line_MHz": 0.277}}}, "structure": {"cell": {"a": 10.635, "b": 4.338, "c": 10.65, "beta": 109.44}, "sites": [["Nb", "1a", 0, 0, 0], ["Nb", "1a", 0.2463, 0, 0.7518], ["Nb", "1a", 0.4949, 0, 0.492], ["Nb", "1a", 0.7509, 0, 0.2483], ["Nb", "1b", 0.1227, 0.5, 0.3693], ["Nb", "1b", 0.372, 0.5, 0.122], ["Nb", "1b", 0.6259, 0.5, 0.8756], ["Nb", "1b", 0.8702, 0.5, 0.6226], ["Pt", "1a", 0.0011, 0, 0.2428], ["Pt", "1a", 0.2422, 0, 0.9989], ["Pt", "1a", 0.4982, 0, 0.7484], ["Pt", "1a", 0.7384, 0, 0.4892], ["Pt", "1b", 0.1209, 0.5, 0.6332], ["Pt", "1b", 0.3707, 0.5, 0.3626], ["Pt", "1b", 0.6332, 0.5, 0.1307], ["Pt", "1b", 0.8802, 0.5, 0.8807], ["In", "1a", 0.4989, 0, 0.0008], ["In", "1a", 0.7492, 0, 0.7472], ["In", "1a", 0.9972, 0, 0.4972], ["In", "1b", 0.3703, 0.5, 0.6194], ["Al", "1a", 0.2478, 0, 0.2458], ["Al", "1b", 0.1222, 0.5, 0.8757], ["Al", "1b", 0.6216, 0.5, 0.3703], ["Al", "1b", 0.876, 0.5, 0.1239]], "relaxed_in": "r²SCAN", "starting_structure": "a calculated one from the Open Quantum Materials Database"}, "ground_state": {"method": "r²SCAN", "program": "dft", "energy_above_hull_meV_per_atom": 21, "magnetic_order": "none"}, "notes_on_the_results": {"notes": ["In 10²¹ V/m², Vzz comes out as +7.27 (asymmetry 0.00) at Pt1, +7.35 (asymmetry 0.05) at Pt2, +1.08 (asymmetry 0.88) at Pt3, −7.52 (asymmetry 0.72) at Pt4, −5.44 (asymmetry 0.13) at Pt5, +7.13 (asymmetry 0.12) at Pt6, +6.86 (asymmetry 0.91) at Pt7 and +7.2 (asymmetry 0.96) at Pt8. That isn't given as a value, since it's what is left of large parts that cancel, on which our codes have disagreed.", "By Löwdin's projections, Al2's p orbital along the axis of Vzz holds 0.83 electrons, and the two across it 0.82 each on average; Al3's p orbital along the axis of Vzz holds 0.82 electrons, and the two across it 0.83 each on average; Al4's p orbital along the axis of Vzz holds 0.82 electrons, and the two across it 0.83 each on average. These counts move charge from anions to cations, so they compare only between sites with like neighbours, and to about 0.03 electron. In our tests an imbalance of under 0.2 electron followed the gradient poorly.", "Where the asymmetry is near 1, Vzz's sign and axis say little.", "The remaining notes are on the crystal's structure and ground state.", "The ground state's band edges weren't searched for again with spin–orbit coupling, so its gap with that may be too wide."]}, "run_times": {"this_property": ["r²SCAN single point with electric field gradients (24 atoms, 84 k-points): 19 s on 16 vCPUs (AMD EPYC).", "r²SCAN single point (24 atoms, 84 k-points): 20 s on 16 vCPUs (AMD EPYC).", "Together these used 10 vCPU-minutes."]}}